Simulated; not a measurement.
{"formula": "PtSnSe", "space_group": "Pca2_1", "property": "second-order optical susceptibility", "method": {"name": "r²SCAN perturbation theory to third order, for the electrons at low frequency with the ions held", "program": "The DFT code, with our own scripts for the figures over directions", "known_error": "The error of these figures isn't known, since our tests against measurement counted no such run."}, "notes": ["The response has local fields but no excitons, and keeps r²SCAN's own gap, which is about 0.6 eV on its k-mesh, though a mesh can miss the band edges.", "Where a cation has a lone pair, as Pb, Bi and Sn can, r²SCAN can greatly overstate the polar distortion, as it did in PbTiO₃ and Sn₂P₂S₆.", "The values leave out spin–orbit coupling."], "caution": "Some of these results are doubtful; see the notes after them.", "values": {"powder_d_pm_per_V": null, "largest_d_with_pump_and_harmonic_polarised_alike_pm_per_V": null}, "structure": {"cell": {"a": 6.319, "b": 6.335, "c": 6.297}, "sites": [["Pt", "4a", 0.0009, 0.2457, 0], ["Sn", "4a", 0.1207, 0.6276, 0.1201], ["Se", "4a", 0.1223, 0.1286, 0.3783]], "relaxed_in": "r²SCAN", "starting_structure": "a calculated one from the Materials Cloud three-dimensional crystals database, as copied in the data set Massive Atomic Diversity"}, "ground_state": {"method": "r²SCAN", "program": "dft", "energy_above_hull_meV_per_atom": 0, "magnetic_order": "none"}, "notes_on_the_results": {"notes": ["This run failed a check, so its figures are only in these notes, as calculated, and aren't given as values. In r²SCAN the least direct gap is only 0.69 eV, under our limit of 0.7 eV, below which a response of third order depends strongly on the gap, and may not be converged.", "d = χ⁽²⁾/2 in pm/V, with x, y and z along a, b and c: d₃₃ = +215, d₃₂ = +77.0, d₃₁ = +9.74, and symmetry gives the rest.", "Kurtz and Perry's root mean square over orientations, as for a powder, is 115 pm/V. With the pump and its harmonic polarised alike, d reaches 215 pm/V, along c.", "The electrons' refractive index at low frequency is 4.496 for light polarised along a, 4.491 along b and 4.573 along c. Miller's ratio, the powder's d over the cube of the mean susceptibility of 19.4, is 0.016 pm/V. The run bounds its own numerical error at 1.05 pm/V in an entry of d.", "The remaining notes are on the crystal's structure and ground state.", "In r²SCAN, a gap as narrow as this crystal's is often half the real one, or less."]}, "run_times": {"this_property": ["r²SCAN DFPT Raman tensors and χ⁽²⁾ with their ground state (12 atoms, 4×4×4 k-mesh, 9×9×9 k-mesh for the density and further k-points of its own for the field's response): 57 min on 16 vCPUs (AMD EPYC)."]}}